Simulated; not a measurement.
{"formula": "CsNbB2O6", "space_group": "Pmn2_1", "property": "relaxed structure and ground state", "method": {"name": "r²SCANh", "program": "dft", "in_general": "The crystal is relaxed with density functional theory in a plane-wave PAW code, using r²SCANh, a hybrid of r²SCAN with a tenth of exact exchange, with spin. DFT starts from a learned potential's guess (PET-MAD or PET-OMat) where that lies near the starting structure, and from the starting structure too where the guess goes far. A few collinear magnetic orders are tried wherever a moment survives, and the relaxation keeps the starting symmetry unless such an order lowers it. All this is at 0 K, for perfectly ordered crystals, without zero-point energy, spin–orbit coupling, a Hubbard U or long-range dispersion forces. Here r²SCAN relaxes each crystal first and searches its magnetic orders. r²SCANh then relaxes it again on a coarser k-mesh, and its energy is corrected to the usual mesh by the change that r²SCAN shows between the two. That leaves an error of about 2 meV per atom in an insulator, and up to 20 in a metal. Where both functionals give a crystal no moments and a gap of over 0.15 eV, and r²SCAN shows that the coarser mesh displaces its structure, that is corrected in the same way."}, "values": {"volume_Å3_per_atom": 14.69, "density_g_per_cm3": 3.88, "formation_energy_eV_per_atom": -2.73, "band_gap_eV": 4.72, "least_direct_gap_eV": 4.93, "magnetic_order": "none"}, "structure": {"cell": {"a": 7.56, "b": 3.988, "c": 9.746}, "sites": [["Cs", "2a", 0, 0.0297, 0], ["Nb", "2a", 0, 0.387, 0.3897], ["B", "4b", 0.1633, 0.5112, 0.6779], ["O", "2a", 0, 0.5345, 0.7437], ["O", "2a", 0, 0.9397, 0.3888], ["O", "4b", 0.1764, 0.4427, 0.5427], ["O", "4b", 0.1908, 0.4367, 0.2552]], "relaxed_in": "r²SCANh", "starting_structure": "a measured one from the Crystallography Open Database", "before_relaxation": {"space_group": "Pmn2_1", "cell": {"a": 7.527, "b": 3.988, "c": 9.717}, "sites": [["Cs", "2a", 0, 0.073, 0], ["Nb", "2a", 0, 0.3852, 0.3913], ["B", "4b", 0.1633, 0.509, 0.6784], ["O", "2a", 0, 0.535, 0.7453], ["O", "2a", 0, 0.94, 0.3904], ["O", "4b", 0.1782, 0.446, 0.5432], ["O", "4b", 0.1902, 0.437, 0.2677]]}}, "measured": ["Measured at an unlisted temperature: a = 7.527 Å, b = 3.988 Å and c = 9.717 Å (Akella and Keszler, Journal of Solid State Chemistry, 1995; COD 1510644). The relaxed volume is 0.7% larger. In the measured cell, the relaxed fractional coordinates put every atom within 0.18 Å of its measured place."], "notes_on_the_results": {"notes": ["Relaxed CsNbB₂O₆: space group Pmn2_1, 20 atoms in the primitive cell, 14.69 Å³ per atom, 3.88 g/cm³", "Neighbours: Cs has 8 O at 3.12 to 3.30 Å [5 more O at 3.72 to 3.82 Å]. Nb has 6 O at 1.78 to 2.20 Å [NbO₆ octahedron, uneven bonds, angles 83 to 97°]. B has 3 O (2 at 1.35 and 1 at 1.39 Å). O1 has 2 B at 1.39 Å (125° apart) and 2 Cs at 3.18 and 3.21 Å. O2 has 2 Nb at 1.78 and 2.20 Å (180° apart). O3 has 1 B at 1.35 Å, 1 Nb at 2.01 Å (B–O–Nb 134°) and 2 Cs at 3.12 and 3.25 Å. O4 has 1 B at 1.35 Å, 1 Nb at 1.96 Å (B–O–Nb 172°) and 1 Cs at 3.30 Å. The shortest Cs–B distance is 3.58 Å, Cs–Cs 3.99 Å and Nb–Nb 3.99 Å.", "DFT ends in this structure both from the starting structure and from a learned potential's guess. Those two relaxations were in r²SCAN, from whose result r²SCANh went on.", "Formation energy: −2.730 eV per atom, from bcc Cs (space group Im-3m), bcc Nb (space group Im-3m), α-rhombohedral B (space group R-3m) and O₂ molecules.", "Magnetism: no moments.", "r²SCAN had relaxed the crystal to 14.79 Å³ per atom.", "Band gap (r²SCANh): 4.72 eV, indirect, from the zone-boundary point k = (0, 0.5, 0) to Γ. The least direct gap is 4.93 eV, at Γ. On this structure r²SCAN's gap is 3.89 eV, and its least direct gap is 4.07 eV. Here k is in the reciprocal axes of the conventional cell."]}, "run_times": {"this_calculation": ["r²SCAN single point, 5 runs (20 atoms): from 13 s (12 k-points) to 44 s (144 k-points) on 4 vCPUs, summing to 2.2 min.", "r²SCAN relaxation (20 atoms, 36 k-points, 8 steps): 8 s on 16 vCPUs (AMD EPYC).", "r²SCAN relaxation (20 atoms, 24 k-points, 8 steps): 19 s on 4 vCPUs (AMD EPYC).", "r²SCANh relaxation (20 atoms, 12 k-points, 6 steps): 51 s on 16 vCPUs (Intel Xeon).", "r²SCAN single point with band energies (20 atoms, 36 k-points, bands at 67 k-points): 31 s on 16 vCPUs (Intel Xeon).", "r²SCAN single point with band energies, 2 runs (20 atoms, 36 k-points): 22 s (bands at 10 k-points) and 26 s (bands at 26 k-points) on 4 vCPUs.", "r²SCANh single point with band energies (20 atoms, 30 k-points, bands at 4 k-points): 57 s on 16 vCPUs (Intel Xeon).", "Together these used 53 vCPU-minutes."]}}